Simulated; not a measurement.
{"formula": "CaMgIn3", "space_group": "I-4m2", "property": "optical response and colour of a metal", "method": {"name": "r²SCAN", "program": "dft", "known_error": "In our tests on 21 metals, its reflectance near 633 nm missed the measured one by 4 percentage points in the median, but by 19 to 28 in copper, TiN and AuAl₂, and in an earlier test by 38 in VN."}, "notes": ["The spectrum is that of independent particles, without local fields or spin–orbit coupling. The free electrons' damping isn't calculated, but taken as 0.1 eV. The transitions between bands are smeared by 0.1 eV, and their lifetimes, which would smooth peaks and dips, are left out.", "A reflectance is a flat surface's at normal incidence, and the colour is that of its mirror reflection in daylight. They and ε are means over polarisations. The film is free-standing and has that mean ε, and the sunlight is AM1.5G. The sphere is far smaller than the wavelength, and a value for a range is a mean over photon energy.", "The lowest plasmon is taken as the first energy at which ε₁ rises through zero with an ε₂ under 2, or under 5 if that zero is sharp. The strongest peak of energy loss can lie far higher. Over 8 eV ε₁ often grazes zero, so the plasmon can be many eV wide, and another zero could have counted. Its energy hasn't been tested against measurement."], "structure": {"cell": {"a": 4.586, "c": 12.696}, "sites": [["Ca", "2a", 0, 0, 0], ["Mg", "2c", 0, 0.5, 0.25], ["In", "2d", 0, 0.5, 0.75], ["In", "4e", 0, 0, 0.3913]], "relaxed_in": "r²SCAN", "starting_structure": "a calculated one from the Alexandria database"}, "values": {"unscreened_plasma_energy_of_free_electrons_eV": 4.43, "least_unscreened_plasma_energy_over_polarisations_eV": 3.28, "polarisation_of_plasmon_and_onset": "across c", "lowest_plasmon_eV": 11.24, "interband_onset_eV": null, "reflectance_percent": {"450 nm": 63, "550 nm": 59, "633 nm": 61, "650 nm": 60}, "permittivity_at_633_nm": {"ε1": 0.33, "ε2": 31}, "interband_ε2": {"0.5 eV": 15, "0.75 eV": 15, "1 eV": 21, "1.25 eV": 30, "1.5 eV": 28, "2 eV": 30, "3 eV": 18, "5 eV": 3.5}, "colour_CIELAB": {"L*": 82, "a*": 2, "b*": -3, "C*": 3}, "sunlight_absorbed_by_an_opaque_piece_percent": 40, "daylight_through_a_10_nm_film_percent": 16, "width_of_hyperbolic_range_eV": 0.32, "absorption_of_a_small_sphere_in_water_um2_per_um3": {"400 to 700 nm": 11, "700 to 1350 nm": 5.1}, "mean_interband_ε2_from_800_to_2500_nm": 23}, "ground_state": {"method": "r²SCAN", "program": "dft", "energy_above_hull_meV_per_atom": 43, "magnetic_order": "none"}, "notes_on_the_results": {"notes": ["The free electrons' plasma energy is 4.43 eV (4.9 across c and 3.3 along c). The plasmon is given for light polarised across c, where the crystal conducts best. That polarisation's ε₁ first rises through zero at 1.05 eV, but with an ε₂ of 13 that is too damped to count as a plasmon. The lowest zero that is sharp, or has little loss, is the plasmon at 11.24 eV.", "Up to 8 eV, the mean ε₂ of the transitions between bands has a local peak of 31 at 1.9 eV. For light polarised across c, the ε₂ of the transitions between bands is already over 1 at 0.3 eV, the lowest energy that is looked at, so no onset is given. A clear window, in which it stays under 1 just above the plasmon, is looked for only where the plasmon lies under 5 eV.", "At 633 nm, by axis, ε is 6.1 + 29i across c and −11 + 35i along c. Depending on the polarisation, it reflects 57% across c and 68% along c, a contrast of 11 points.", "Between 0.5 and 5 eV, a small sphere of it in water absorbs with its most prominent peak at 0.99 eV, where its cross-section for each volume is 6.3 μm² per μm³ and ε is −3.4 + 12i for the polarisation that absorbs most. By 5 eV that cross-section has risen further, to 113. The sphere's plasmon needs ε₁ near −3.5 and a small ε₂.", "From 0.56 eV to 0.88 eV the crystal is hyperbolic: ε₁ is negative for one polarisation and positive for another, and in both larger in size than ε₂. The loss matters least at 0.73 eV, where ε is −29 + 19i across c and 34 + 23i along c. Its lower end is set by the positive ε₁, and just beyond it ε is 20 + 20i along c. Its upper end is set by the negative ε₁, and just beyond it ε is −12 + 12i across c."]}, "run_times": {"this_property": ["r²SCAN single point with independent-particle optics (5 atoms, 512 k-points, 74 bands, k·p interpolation between the k-points): 63 s on 4 vCPUs (AMD EPYC)."]}}